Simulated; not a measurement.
{"formula": "Ni3Si0.25Sn0.75", "space_group": "Pm-3m", "property": "random alloy", "of": {"alloy": "Ni3Si1-xSnx", "x": 0.75}, "method": {"name": "r²SCAN on a special quasirandom cell of 64 atoms, at 0 K and without the entropy of mixing", "program": "The DFT code, and icet 4.0 for the arrangement", "known_error": "We have no test on such alloys, and in our tests on eight alloys of two metals, the mixing energy missed the measured or fitted one by 17 meV per atom on average, and by 48 in Cu–Au."}, "notes": ["Neither end member was found to have moments, and the cell was calculated without spin.", "The cell holds only 4 Si atoms, so it is a rough stand-in for a random alloy.", "The distances are means over each shared site's 12 nearest atoms.", "The formation energy is relative to ferromagnetic fcc Ni, grey Sn and diamond Si.", "r²SCAN puts grey tin, the reference for Sn, about 0.1 eV per atom too far below white tin, the metal (against the real difference in Mehl et al., arXiv:2010.07168). So a metal's formation energy can be about 0.1 eV too high for each Sn atom, as our fit to measured intermetallics also finds, with a wide scatter. That changes its energy above the hull only where elemental Sn is a competing phase."], "values": {"mixing_energy_meV_per_atom": 19.9, "interaction_parameter_eV_per_shared_site": 0.424, "formation_energy_eV_per_atom": -0.186, "density_g_per_cm3": 9.4, "volume_Å3_per_atom": 12.02, "volume_above_vegards_law_percent": 0.4, "mean_nearest_neighbour_distances_Å": {"Ni–Si": 2.5, "Ni–Sn": 2.6}}, "structure": {"cell": {"a": 3.637}, "sites": [["Ni", "3c", 0, 0.5, 0.5], [{"Si": 0.25, "Sn": 0.75}, "1a", 0, 0, 0]], "relaxed_in": "r²SCAN", "starting_structure": "one between the relaxed Ni3Si and Ni3Sn, both begun in the structure of Ni3Si, which is a calculated one from the Materials Project"}, "ground_state": {"method": "r²SCAN", "program": "dft", "energy_above_hull_meV_per_atom": 24}, "notes_on_the_results": {"notes": ["Among measured and predicted phases the hull is of Ni3Sn2 (Pnma), Ni and Ni3Si (Pm-3m), and lies 4 meV per atom below the end members in this structure, from which the mixing energy is taken.", "The mixing energy takes the end members on the cell's own k-points, and would be 19.8 meV per atom with them on their usual meshes. In our tests on small cells of metals, the k-points left errors of up to 4 meV per atom in the mixing energy.", "The structure is the supercell's average, in Ni3Si's symmetry, and the atoms lie up to 0.12 Å from its sites. A learned potential took the relaxation's first steps, and DFT finished it.", "Another structure of this formula, one from Alexandria in space group P4/mmm, lies 11 meV per atom below the crystal. That structure has a formation energy of −0.197 eV per atom and 12.0 Å³ per atom, and is listed with 16 atoms in its primitive cell. On its own mesh of k-points, that structure's gap is zero in r²SCAN."]}, "run_times": {"this_property": ["r²SCAN single point, 5 runs (4 atoms): from 2 s (256 k-points, spin-polarised) to 8 s (686 k-points, spin-polarised, light settings) on 4 vCPUs, summing to 24 s.", "r²SCAN relaxation, 2 runs (4 atoms, 5 steps): 9 s (5,324 k-points) and 12 s (864 k-points, spin-polarised) on 4 vCPUs.", "r²SCAN single point with band energies (4 atoms, 11×11×11 k-mesh, bands at 190 k-points): 6 s on 4 vCPUs (AMD EPYC 9R45).", "The learned potential PET-OMat, first guess at the structure, which DFT may not use (4 atoms): 6 s on 4 vCPUs (AMD EPYC).", "r²SCAN single point, 12 runs: from 4 s (4 atoms, 256 k-points, spin-polarised) to 26 s (8 atoms, 432 k-points, spin-polarised, light settings) on 4 vCPUs (Intel Xeon), summing to 1.9 min.", "r²SCAN single point (64 atoms, 5×5×5 k-mesh): 3.9 min on 16 vCPUs (Intel Xeon).", "r²SCAN relaxation, 3 runs (4 atoms): from 7 s (686 k-points, spin-polarised, 5 steps) to 16 s (4,394 k-points, 4 steps) on 4 vCPUs (Intel Xeon), summing to 31 s.", "r²SCAN relaxation (64 atoms, 60 k-points, 4 steps): 4.5 min on 16 vCPUs (Intel Xeon).", "r²SCAN single point with band energies (4 atoms, 864 k-points, bands at 176 k-points): 5 s on 4 vCPUs (Intel Xeon).", "The learned potential PET-MAD, relaxations of the shaken end members, with the choice of their supercell (64 atoms): 24 s on 4 vCPUs (AMD EPYC).", "icet and the learned potential PET-MAD, search for a special quasirandom structure, and its relaxation to start DFT from (64 atoms): 36 s on 4 vCPUs (AMD EPYC).", "Together these used 2.5 vCPU-hours.", "Its runs, timed or not, include those on its pure end members."]}}